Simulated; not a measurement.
{"formula": "EuIr2Ge2", "space_group": "I4/mmm", "property": "Bader charges", "method": {"name": "r²SCAN, with Bader's analysis of the density", "program": "our DFT code", "known_error": "In our tests on over 100 crystals, our DFT code's and VASP's mean charges of an element differed by 0.01 e in the median, and by about 0.3 e at most, in perchlorates, where our DFT code's match a calculation with all the electrons."}, "notes": ["A Bader charge is not an oxidation state: in a salt it's usually smaller, and in an alloy it also counts how the atoms share the space.", "Our own script averages the atoms' charges, and gives any maximum of the density on a bond between two like atoms of a non-metal or metalloid to those atoms.", "Electrons between the atoms, as in an electride, count as an atom's unless the density has a maximum there.", "The values leave out spin–orbit coupling.", "The remaining notes are on the crystal's structure and ground state.", "r²SCAN puts Eu's filled 4f levels too high, which narrows the gap of a compound of divalent Eu or closes it, and its volume can be 5% too small.", "r²SCAN can choose the wrong magnetic order in a metal."], "caution": "The crystal's structure or ground state is in some doubt; see the notes after the results.", "values": {"mean_charges_e": {"Eu": 1.41, "Ir": -0.84, "Ge": 0.13}, "mean_basin_volumes_Å3": {"Eu": 18.4, "Ir": 20.7, "Ge": 15.9}}, "structure": {"cell": {"a": 4.175, "c": 10.524}, "sites": [["Eu", "2a", 0, 0, 0], ["Ir", "4d", 0, 0.5, 0.25], ["Ge", "4e", 0, 0, 0.3735]], "relaxed_in": "r²SCAN", "starting_structure": "a calculated one from the Materials Project"}, "ground_state": {"method": "r²SCAN", "program": "our DFT code", "energy_above_hull_meV_per_atom": 0, "magnetic_order": "ferromagnetic", "kind_of_order_is_decided_in_this_method": false}, "notes_on_the_results": {"notes": ["The remaining notes are on the crystal's structure and ground state.", "Learned potentials relaxed some other structures of this formula and put them higher, and DFT didn't calculate them, so one may still be lower.", "The magnetic order is undecided, since the lowest states are too close to rank with confidence.", "Spin–orbit coupling takes the ground state's density of states at the Fermi level from 0.47 to 0.59 per eV per atom."]}, "run_times": {"this_property": ["Our DFT code, r²SCAN single point with Bader charges (5 atoms, 972 k-points, spin-polarised): 56 s on 4 vCPUs (AMD EPYC)."]}}